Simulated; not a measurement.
{"formula": "BaTi4(PO4)6", "space_group": "R-3", "property": "Seebeck coefficient against doping and temperature", "of": {"carriers": "electrons"}, "method": {"name": "Boltzmann equation at a constant relaxation time, on r²SCAN's bands with spin–orbit coupling", "program": "The DFT code and BoltzTraP2 26.3.1", "known_error": "In our only tests with gaps over 1 eV in r²SCAN, on three oxides and TiCoSb, whose gaps reach 2.2 eV, it fell short of all 14 measured coefficients, typically by a third."}, "notes": ["BoltzTraP2 interpolated the bands from 18 k-points that symmetry leaves distinct, and misses further points near the edges by about 5 meV.", "Each mass is that of one parabolic band with as many electrons and the same conductivity or Seebeck coefficient.", "The values without an axis are for grains of all orientations side by side.", "While one sign of carrier conducts, the coefficient depends on how the relaxation time changes with energy, and not on its length. The second set of values has scattering in proportion to the density of states, which in doped crystals missed measurements by more, nearly always falling short, and sometimes had the wrong sign.", "Doping only moves the Fermi level in the static crystal's bands, which is crude at 10²¹ per cm³. Phonon drag and polarons are left out, and whether the crystal can be so doped or so heated isn't calculated.", "The remaining notes are on the crystal's structure and ground state.", "In a wide-gap oxide of Ti, V, Nb, Ta, Mo or W, the gap in r²SCAN is typically 0 to 15% below the measured edge of absorption, by our tests."], "caution": "Some of these results are doubtful; see the notes after them.", "structure": {"cell": {"a": 8.296, "c": 23.272}, "sites": [["Ba", "3a", 0, 0, 0], ["Ti", "6c", 0, 0, 0.151], ["Ti", "6c", 0, 0, 0.3521], ["P", "18f", 0.0002, 0.283, 0.7488], ["O", "18f", 0.0091, 0.1893, 0.0954], ["O", "18f", 0.0324, 0.8304, 0.1961], ["O", "18f", 0.0668, 0.2156, 0.3971], ["O", "18f", 0.0797, 0.2203, 0.6997]], "relaxed_in": "r²SCAN", "starting_structure": "a calculated one from the Materials Cloud three-dimensional crystals database, as copied in the data set Massive Atomic Diversity"}, "values": {"net_doping_per_cm3": [1e+18, 1e+19, 1e+20, 1e+21], "seebeck_coefficient_microvolt_per_K": {"300 K": [-776, -578, -379, -184], "600 K": [-842, -643, -445, -248], "900 K": [-876, -678, -480, -282]}, "seebeck_coefficient_with_scattering_by_density_of_states_microvolt_per_K": {"300 K": [-744, -545, -347, -156], "600 K": [-824, -626, -427, -232], "900 K": [-864, -666, -468, -270]}, "seebeck_coefficient_by_axis_microvolt_per_K": {"a": {"300 K": [-779, -581, -383, -190], "600 K": [-841, -642, -444, -246], "900 K": [-873, -675, -476, -278]}, "c": {"300 K": [-771, -572, -374, -176], "600 K": [-843, -644, -446, -250], "900 K": [-882, -683, -485, -287]}}, "conductivity_over_relaxation_time_1e18_per_ohm_m_s": {"300 K": [0.00092, 0.0092, 0.091, 0.79], "600 K": [0.00054, 0.0054, 0.054, 0.5], "900 K": [0.00041, 0.0041, 0.04, 0.39]}, "conductivity_over_relaxation_time_by_axis_1e18_per_ohm_m_s": {"a": {"300 K": [0.00082, 0.0082, 0.08, 0.7], "600 K": [0.00049, 0.0049, 0.048, 0.46], "900 K": [0.00036, 0.0036, 0.036, 0.35]}, "c": {"300 K": [0.0011, 0.011, 0.11, 0.96], "600 K": [0.00065, 0.0065, 0.064, 0.6], "900 K": [0.00049, 0.0049, 0.049, 0.47]}}, "fermi_level_above_the_conduction_band_bottom_eV": {"300 K": [-0.19, -0.13, -0.07, -0.01], "600 K": [-0.43, -0.31, -0.19, -0.07], "900 K": [-0.68, -0.5, -0.32, -0.14]}, "conductivity_mass_in_electron_masses": {"300 K": [31, 31, 31, 36], "600 K": [52, 52, 53, 56], "900 K": [69, 69, 70, 72]}, "seebeck_mass_in_electron_masses": {"300 K": [8.9, 8.9, 8.9, 8.3], "600 K": [7.4, 7.4, 7.4, 7.2], "900 K": [6.5, 6.5, 6.5, 6.3]}, "highest_power_factor_over_relaxation_time_1e10_W_per_m_K2_s": {"300 K": 2.7, "600 K": 3.1, "900 K": 3.1}, "doping_at_that_power_factor_per_cm3": {"300 K": 9e+20, "600 K": 1e+21, "900 K": 1e+21}, "seebeck_coefficient_at_that_power_factor_microvolt_per_K": {"300 K": -190, "600 K": -248, "900 K": -282}, "gap_of_these_bands_eV": 3.35}, "ground_state": {"method": "r²SCAN", "program": "dft", "energy_above_hull_meV_per_atom": 0, "magnetic_order": "none"}, "notes_on_the_results": {"notes": ["The electrons are so heavy that they may hop rather than move in bands, which the calculation assumes.", "The bands have a gap of 3.35 eV, against a gap of 3.35 eV without spin–orbit coupling.", "Within 0.3 eV of their bottom, the conduction bands have minima at the zone-boundary point k = (0, 0, 1.5) (one valley), at a point near k = (0.4, −0.12, 0.77) (one valley, 0.04 eV higher), at the zone-boundary point k = (0, 0.5, 1) (one valley, 0.10 eV higher), at the zone-boundary point k = (0, 0.5, 1) (one valley, 0.15 eV higher) and further off at other points. Here k is in the reciprocal axes of the conventional cell. Valleys with a barrier of under 15 meV between them count as one.", "The highest power factor is sought among the dopings of 10¹⁷ to 10²¹ per cm³ that give the coefficient the carriers' own sign, and leave the Fermi level within 0.5 eV of the gap. At 600 and 900 K it is still rising at one of those limits."]}, "run_times": {"this_property": ["r²SCAN+SOC single point with band energies, 2 runs (35 atoms, 25 k-points): 31 s (bands at 18 k-points) and 37 s (bands at 40 k-points) on 16 vCPUs (AMD EPYC).", "BoltzTraP2, band interpolation and Boltzmann transport (35 atoms, 29 bands, 18 irreducible k-points): 5 s on 4 vCPUs (AMD EPYC).", "BoltzTraP2, band interpolation and search for valleys (35 atoms, 29 bands, 18 irreducible k-points): 2 s on 4 vCPUs (AMD EPYC).", "Together these used 19 vCPU-minutes."]}}